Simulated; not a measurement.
{"formula": "Ni4Cu3Ga2", "space_group": "P-3m1", "property": "plasma frequency and Fermi velocity", "method": {"name": "r²SCAN", "program": "The DFT code and BoltzTraP2 26.3.1", "known_error": "In our tests on 28 metals, its plasma frequencies missed the measured ones by 13% in the median and were mostly too high, most of all in the magnets Fe and FeSn, at 1.7 and 2.6 times the measured."}, "notes": ["BoltzTraP2 interpolated the bands from 1436 irreducible k-points. The sums over the Fermi surface are at 300 K, without spin–orbit coupling. The plasma frequency is Drude's, unscreened. All electrons are taken to have one mean free path λ, which isn't calculated. Correlations that make electrons heavier are left out."], "structure": {"cell": {"a": 3.986, "c": 7.43}, "sites": [["Ni", "2c", 0, 0, 0.3277], ["Ni", "2d", "1/3", "2/3", 0.1105], ["Cu", "1a", 0, 0, 0], ["Cu", "2d", "1/3", "2/3", 0.4487], ["Ga", "2d", "1/3", "2/3", 0.7804]], "relaxed_in": "r²SCAN", "starting_structure": "a calculated one from the Alexandria database"}, "values": {"plasma_frequency_eV": 5.21, "rms_fermi_velocity_1e5_m_per_s": 6.63, "resistivity_times_mean_free_path_1e-16_ohm_m2": 12.3, "lowest_plasma_frequency_eV": 3.5, "highest_plasma_frequency_eV": 5.88, "resistivity_times_mean_free_path_along_best_axis_1e-16_ohm_m2": 9.79, "resistivity_times_mean_free_path_along_worst_axis_1e-16_ohm_m2": 25.8}, "ground_state": {"method": "r²SCAN", "program": "dft", "energy_above_hull_meV_per_atom": 40, "magnetic_order": "none"}, "notes_on_the_results": {"notes": ["The plasma frequency is 5.88 eV in the ab plane and 3.50 along c, with a root mean square of 5.21. On their own k-mesh, these sums have 0.27 states per eV and atom at the Fermi level.", "The resistivity times λ is 9.79 × 10⁻¹⁶ Ω m² in the ab plane and 25.8 along c, with a harmonic mean of 12.3.", "The remaining notes are on the crystal's structure and ground state.", "The crystal's relaxation began in space group C2/m with 9 atoms in the primitive cell, and ended within 0.03 Å of the higher symmetry of space group P-3m1."]}, "run_times": {"this_property": ["r²SCAN single point with band energies, 6 runs (9 atoms, 432 k-points): from 10 s to 18 s (both of those: bands at 718 k-points) on 16 vCPUs (AMD EPYC), summing to 89 s.", "BoltzTraP2, band interpolation and Boltzmann transport, 3 runs (9 atoms, 7 bands): from 9 s (536 irreducible k-points) to 13 s (1,436 irreducible k-points) on 4 vCPUs (AMD EPYC), summing to 32 s.", "Together these used 26 vCPU-minutes."]}}